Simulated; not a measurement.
{"formula": "PbSnO3", "space_group": "Fd-3m", "property": "relaxed structure and formation energy", "method": {"name": "r²SCAN", "program": "dft", "known_error": "On oxides and halides in our tests, it missed measured formation enthalpies by 0.07 eV per atom and volumes by 1% on average. Its competing phases and elements may have used any of our builds. Put on one zero, their energies agreed within 0.13 meV per atom in nine of ten, but about one magnetic run in fifty ended in another state."}, "notes": ["A learned potential took the relaxation's first steps, and DFT finished it. No distortion of lower symmetry was looked for, except any that an order of spins or orbitals brings, so the crystal may be unstable against one.", "The values with spin–orbit coupling rest on a further run, with no atom moved. All the others leave it out. In our tests on four compounds of Pb, formation energies lay 0.12 eV per atom below measured enthalpies on average without the coupling, and 0.03 below with it.", "The hull is built from a list of measured and predicted phases of these elements, in the same method. Most of those were relaxed by a learned potential and then loosely by DFT, which in a few left the potential's cell as it was.", "Without spin–orbit coupling, which lowers free atoms of Tl, Pb, Bi and Po, the cohesive energy is too high.", "The formation energy is relative to fcc Pb, grey Sn and O₂ molecules.", "A real form can lie above another if it is made at high pressure or temperature. DFT can also misrank two forms, as r²SCAN puts rutile above anatase, and hcp Co above bcc."], "structure": {"origin_choice": 2, "cell": {"a": 10.621}, "sites": [["Pb", "16c", 0, 0, 0], ["Sn", "16d", 0.5, 0.5, 0.5], ["O", "48f", 0.42, 0.125, 0.125]], "relaxed_in": "r²SCAN", "before_relaxation": {"source": "a calculated one from the Materials Project", "space_group": "Fd-3m", "origin_choice": 2, "cell": {"a": 10.757}, "sites": [["Pb", "16c", 0, 0, 0], ["Sn", "16d", 0.5, 0.5, 0.5], ["O", "48f", 0.4188, 0.125, 0.125]]}}, "values": {"formation_energy_eV_per_atom": -1.458, "energy_above_hull_meV_per_atom": 179, "cohesive_energy_eV_per_atom": 4.38, "band_gap_eV": 0.0, "states_at_fermi_level_per_eV_per_atom": null, "unenhanced_sommerfeld_coefficient_mJ_per_K2_per_mol_of_atoms": null, "density_g_per_cm3": 8.29, "volume_Å3_per_atom": 14.98, "magnetic_order": "none", "formation_energy_with_spin_orbit_eV_per_atom": -1.394, "band_gap_with_spin_orbit_eV": 0.0, "states_at_fermi_level_with_spin_orbit_per_eV_per_atom": null, "dimensions_of_bonding": 3, "is_polar": false, "nearest_neighbours_Å": {"Sn–O": 2.06, "Pb–O": 2.6}, "neighbours": {"Pb": "6 O at 2.60 Å", "Sn": "6 O at 2.06 Å [SnO₆ octahedron, angles 83 to 97°]", "O": "2 Sn at 2.06 Å (131° apart) and 2 Pb at 2.60 Å"}, "shortest_distances_of_other_pairs_Å": {"Pb–Pb": 3.76, "Pb–Sn": 3.76, "Sn–Sn": 3.76}, "lowest_mixture_of_other_formulas": [{"formula": "Pb2SnO4", "space_group": "P4_2/mbc", "share_of_atoms": 0.7, "formation_energy_eV_per_atom": -1.538, "structure_is_from": "the Materials Project"}, {"formula": "SnO2", "space_group": "P4_2/mnm", "share_of_atoms": 0.3, "formation_energy_eV_per_atom": -1.869, "structure_is_from": "the Materials Project"}], "energy_above_that_mixture_meV_per_atom": 179}, "measured": ["Measured: band gap 2.8 eV (powder, UV-vis diffuse reflectance).", "Measured on PbSnO3 (phase not stated): density 8.1 g/cm³.", "Measured: volume 15.39 Å³/atom (diffraction)."], "notes_on_the_results": {"notes": ["Through its 6 O, Pb shares edges with 6 Sn, and corners with 6 Pb (Pb–O–Pb 92°). Through its 6 O, Sn shares edges with 6 Pb, and corners with 6 Sn (Sn–O–Sn 131°).", "Another structure of this formula, one from OQMD in space group R-3, lies 159 meV per atom below the crystal. That structure has a formation energy of −1.617 eV per atom and 17.4 Å³ per atom, and is listed with 10 atoms in its primitive cell. On its own mesh of k-points, that structure's gap is 3.7 eV in r²SCAN.", "The relaxed crystal is itself among the listed phases, one from the Materials Project, and the Materials Project or the COD lists a sample in its space group.", "No moments survive from a start with parallel spins.", "No value is given for the states at the Fermi level or the Sommerfeld coefficient, since the states vary too steeply with energy there for an average to describe them."]}, "run_times": {"relaxation_and_ground_state": ["r²SCAN single point, 3 runs (20 atoms): from 8 s (4×4×4 k-mesh, light settings) to 13 s (3×3×3 k-mesh, spin-polarised) on 4 vCPUs (AMD EPYC), summing to 32 s.", "r²SCAN relaxation, 2 runs (20 atoms): 9 s (5×5×5 k-mesh, 5 steps) and 9 s (7×7×7 k-mesh, 3 steps) on 16 vCPUs (AMD EPYC).", "r²SCAN single point with band energies (20 atoms, 6×6×6 k-mesh, bands at 47 k-points): 10 s on 16 vCPUs (AMD EPYC).", "r²SCAN single point with density of states (20 atoms, 4×4×4 k-mesh, 8×8×8 k-mesh for the density of states): 17 s on 4 vCPUs (AMD EPYC).", "r²SCAN+SOC single point with density of states (20 atoms, 4×4×4 k-mesh, 8×8×8 k-mesh for the density of states): 20 s on 16 vCPUs (AMD EPYC).", "Together these used 16 vCPU-minutes."]}}